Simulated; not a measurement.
{"formula": "RbSrAlF6", "space_group": "Imma", "property": "electric field gradients and quadrupole couplings", "method": {"name": "r²SCAN", "program": "dft", "known_error": "In our tests on 74 crystals, 83 quadrupole couplings of various elements lay typically 10% from the measured ones, and within 25% four times in five, though small ones can be far off."}, "notes": ["The gradients are for atoms at rest. Vzz is the tensor's principal value of largest size. A coupling is the size of eQVzz/h, for the isotope's tabulated quadrupole moment Q (Stone, IAEA, INDC(NDS)-0833, 2021). A site's number counts its element's sites in the structure's order.", "The remaining notes are on the crystal's structure and ground state.", "The gap of a halide in r²SCAN is typically 25 to 35% too narrow, by our tests."], "caution": "Some of these results are doubtful; see the notes after them.", "structure": {"cell": {"a": 7.222, "b": 7.956, "c": 9.888}, "sites": [["Rb", "4e", 0, 0.25, 0.5932], ["Sr", "4a", 0, 0, 0], ["Al", "4c", 0.25, 0.25, 0.25], ["F", "4e", 0, 0.25, 0.2013], ["F", "4e", 0, 0.25, 0.8735], ["F", "16j", 0.2167, 0.0916, 0.3754]], "relaxed_in": "r²SCAN", "starting_structure": "a calculated one from the Alexandria database"}, "values": {"sites": {"Rb": {"Vzz_1e21_V_per_m2": -4.55, "asymmetry": 0.83, "isotope": "87Rb", "quadrupole_coupling_size_MHz": 14.7, "highest_NQR_line_MHz": 8.14}, "Sr": {"Vzz_1e21_V_per_m2": 8.04, "asymmetry": 0.67, "isotope": "87Sr", "quadrupole_coupling_size_MHz": 59.3, "highest_NQR_line_MHz": 9.51}, "Al": {"Vzz_1e21_V_per_m2": 2.77, "asymmetry": 0.0, "Vzz_axis": "towards a neighbouring F", "isotope": "27Al", "quadrupole_coupling_size_MHz": 9.83, "highest_NQR_line_MHz": 2.95}, "F1": {"Vzz_1e21_V_per_m2": 8.33, "asymmetry": 0.25}, "F2": {"Vzz_1e21_V_per_m2": 0.4, "asymmetry": 0.83}, "F3": {"Vzz_1e21_V_per_m2": 5.94, "asymmetry": 0.29}}}, "ground_state": {"method": "r²SCAN", "program": "dft", "energy_above_hull_meV_per_atom": 24, "magnetic_order": "none"}, "notes_on_the_results": {"notes": ["Among the atoms of Al, Vzz lies along 2 different directions.", "By Löwdin's projections, Al's p orbital along the axis of Vzz holds 0.36 electrons, and the two across it 0.37 each on average. These counts move charge from anions to cations, so they compare only between sites with like neighbours, and to about 0.03 electron. In our tests an imbalance of under 0.2 electron followed the gradient poorly.", "Where the asymmetry is near 1, Vzz's sign and axis say little."]}, "run_times": {"this_property": ["r²SCAN single point with electric field gradients (18 atoms, 5×5×5 k-mesh): 19 s on 4 vCPUs (Intel Xeon).", "r²SCAN single point (18 atoms, 5×5×5 k-mesh): 18 s on 4 vCPUs (Intel Xeon).", "Together these used 2.5 vCPU-minutes."]}}